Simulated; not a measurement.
{"material": "amorphous Si₅₄Al₃₁P₁₅ oxide", "nominal_atomic_percent": {"Al": 10.62, "O": 65.75, "P": 5.14, "Si": 18.49}, "how_its_cells_were_made": "The learned potential PET-MAD-S 1.6 cooled 6 melts of about 102 atoms (starting temperature 3900 to 4400 K) at 86 to 97 K/ps, with its pressure corrected to DFT's, to 45% of their starting temperature, and then to 300 K in a few ps. VASP, in r²SCAN+rVV10 without spin, then relaxed each glass's atoms and volume at 0 K. Springs kept the hot anions from pairing. So fast a quench leaves more disorder than a real glass has, and the composition may really crystallise or unmix.", "cell": "Number 4 of 5. One cell's values scatter about the glass's.", "atoms_in_the_cell": {"Al": 11, "O": 67, "P": 5, "Si": 19}, "structure": {"method": "A learned potential's quench, last relaxed in r²SCAN+rVV10 by our DFT code.", "cubic_cell_side_angstrom": 11.564, "positions_angstrom": {"Al": [[8.58, 11.23, 8.06], [3.6, 0.71, 9.16], [5.04, 4.08, 6.79], [7.7, 3.76, 10.32], [9.05, 1.8, 1.07], [6.07, 11.43, 0.93], [0.01, 3.78, 8.05], [0.49, 0.47, 3.43], [3.98, 9.19, 10.09], [9.24, 8.55, 8.83], [7.32, 7.2, 5.65]], "O": [[10.7, 6.03, 5.18], [10.4, 7.97, 9.95], [2.03, 10.7, 1.02], [10.08, 7.59, 7.18], [3.09, 3.7, 2.26], [4.37, 5.95, 1.46], [5.62, 1.24, 11.41], [8.98, 9.65, 7.38], [3.85, 6.98, 4.44], [0.02, 9.86, 11.28], [6.46, 6.97, 4.17], [8.76, 10.35, 9.63], [1.98, 6.44, 0.59], [7.07, 0.5, 7.84], [0.51, 5.89, 2.78], [5.05, 1.58, 8.84], [5.4, 6.74, 8.88], [11.49, 2.4, 7.04], [3.44, 11.13, 7.91], [9.2, 9.18, 0.38], [1.55, 4.44, 7.63], [6.37, 4.94, 10.35], [1.29, 10.84, 4.37], [1.6, 3.05, 0.29], [6.06, 2.65, 6.87], [6.4, 8.06, 7.0], [7.69, 2.84, 0.31], [4.5, 10.74, 1.45], [3.56, 8.76, 6.52], [6.89, 10.24, 0.05], [5.46, 3.55, 1.32], [9.1, 2.05, 2.78], [10.8, 3.85, 3.68], [9.25, 2.68, 5.51], [5.51, 9.15, 9.13], [4.72, 4.41, 8.51], [1.42, 1.78, 2.78], [3.42, 3.93, 6.1], [2.35, 1.84, 9.53], [3.25, 1.29, 0.93], [8.49, 8.38, 5.13], [10.92, 1.29, 4.62], [10.42, 4.97, 7.66], [3.92, 5.6, 10.51], [11.29, 11.42, 1.97], [10.38, 2.72, 0.47], [3.64, 11.03, 10.68], [7.33, 2.65, 9.03], [9.28, 4.41, 10.27], [9.72, 0.54, 7.13], [11.32, 5.16, 0.25], [5.52, 5.55, 6.04], [10.83, 9.53, 5.37], [1.56, 8.24, 4.92], [3.96, 8.09, 11.41], [7.66, 7.79, 9.14], [11.22, 7.61, 0.99], [1.34, 4.68, 5.04], [0.56, 0.78, 11.08], [0.08, 3.28, 9.84], [2.53, 6.33, 6.52], [6.7, 1.12, 2.02], [5.04, 4.73, 3.64], [8.28, 5.9, 6.34], [8.97, 0.3, 0.23], [2.68, 8.92, 9.01], [1.29, 9.95, 6.92]], "P": [[6.37, 1.84, 8.14], [5.13, 5.37, 9.59], [6.29, 8.0, 8.5], [2.21, 4.82, 6.33], [3.37, 11.34, 0.66]], "Si": [[9.85, 6.0, 6.6], [8.44, 10.45, 11.28], [4.49, 4.5, 2.16], [2.74, 9.71, 7.61], [2.92, 7.63, 5.56], [0.48, 6.25, 1.18], [0.02, 5.17, 4.15], [10.57, 3.96, 11.07], [1.19, 2.18, 10.56], [2.27, 2.47, 1.65], [10.34, 1.67, 6.24], [9.62, 8.82, 6.11], [6.28, 2.24, 0.92], [0.44, 11.13, 0.58], [9.9, 2.56, 4.01], [0.88, 9.68, 5.36], [3.53, 6.61, 0.25], [10.6, 8.58, 11.42], [5.22, 6.07, 4.53]]}}, "density": {"method": "The volume that VASP's r²SCAN+rVV10 gave after the learned potential's quench.", "known_error": "It was 4% from the measured density (root mean square) in 45 oxide glasses and dense films.", "g_per_cm3": 2.21}, "thermal_conductivity": {"method": "Calculated by the harmonic theory of Allen and Feldman, in r²SCAN+rVV10 without spin, by our plane-wave PAW DFT code. That relaxed the cell's atoms again at its volume, to 0.003 eV/Å, and found its force constants by perturbation theory, at 500 eV and Γ. They were interpolated to 4×4×4 wavevectors, with the long-ranged forces of the Born charges. A mode's diffusivity sums its couplings to the others by the heat flux, and we gave that sum's delta function a Gaussian's standard deviation of 1.5 meV, which is four spacings of the lower half of the modes. The modes have Bose–Einstein statistics, and the structure is frozen at every temperature. Anharmonicity, the long free paths of sound waves, any electrons' heat and a film's interfaces are left out.", "known_error": "It usually reads low, and it failed its check on films. For about 55 bulk oxide glasses at room temperature, it gave a median 0.8 of the measured value, and 0.65 to 1.1 for eight in ten. About a quarter of those were measured as diffusivities, which we multiplied by our own heat capacities. For 19 oxide and nitride films the median was 0.8 too, but that range was 0.5 to 1.6, and it predicted the changes between one laboratory's films no better than assuming none. In–Zn and In–Ga–Zn oxides read 0.45 to 0.75, and no oxide of Hf or Zr could be checked. Other temperatures are nearly unchecked, and the cold values can be much lower still, as Si₃N₄'s was at 100 K.", "at_300_k_w_per_m_k": 0.807, "along_x_y_and_z_at_300_k_w_per_m_k": [0.873, 0.821, 0.728], "by_temperature_w_per_m_k": {"100 K": 0.413, "150 K": 0.564, "200 K": 0.671, "250 K": 0.748, "300 K": 0.807, "400 K": 0.889, "500 K": 0.941, "600 K": 0.975}}, "dielectric_response": {"method": "Perturbation theory in r²SCAN+rVV10 by our DFT code, on a shifted 2×2×2 mesh, with the ions' part from the harmonic modes at Γ. One soft mode can dominate that part in a cell.", "known_error": "These weren't themselves checked against measurements. In 356 oxide cells both constants were a median 2% above those of a method in VASP, whose static constant erred by about 25% against measured oxides. That one was 1.6 to 1.8 times too high for five of nine films with much La or Zr, and only 0.4 to 0.6 of the four highest measured constants, those of Nb₂O₅, SrTa₂O₆, LaLuO₃ and a bismuth borate.", "electronic_dielectric_constant": 2.14, "static_dielectric_constant": 4.13, "mean_born_charges_e": {"Al": 2.69, "O": -1.58, "P": 3.47, "Si": 3.1}}, "notes_on_the_results": {"remarks": ["One melt gave no relaxation. The relaxation stalled."]}, "run_times": ["r²SCAN+rVV10 relaxation, perturbation theory with a field and Allen–Feldman sums in our DFT code (102 atoms): 432 s on 16 vCPUs (AMD EPYC)."]}